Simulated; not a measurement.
{"material": "amorphous SiO₂/largely crystalline HfO₂ with an oxide layer of 75% Pb and 25% Sr", "family": "dipole layers between amorphous silica and largely crystalline hafnia", "design": {"dopant": "Pb", "codopant": "Sr", "share": 25}, "added_cations_1e14_per_cm2": {"Pb": 5.44, "Sr": 1.81}, "method": "Learned potentials made this structure. NEP89 quenched the two films, and PET-MAD relaxed them, and then, with every mass set to 25 u, melted the middle of the stack at 5000 K, held it at 3200 K for 4.5 ps, cooled it to 1400 K in 9 ps and then to 100 K, and relaxed it. r²SCAN at 500 eV (PAW, Γ point, dipole correction) then relaxed it for up to 12 steps, towards 0.12 eV/Å. Atoms tagged 0 stayed where the potentials put them, and those tagged 2 moved as one body. The undoped stacks' and crystalline oxides' values were calculated beforehand in the DFT code, with the same PAW files. A threshold shift is the vacuum step of a blank, which is the same stack with a layer of HfO₂, less this stack's.", "check_against_measurements": "This method missed its check: for six elements, differences between mean shifts were 0.32 V off, where 0.25 was allowed and predicting no change gives 0.44. That supports a large change's direction, and not its size. The other quantities are unchecked. No measured shift was compared for Pb. Measured with Sr alone, in other stacks: the most negative of five caps of unknown dose (Kirsch et al., Applied Physics Letters, 2008), whose shifts were 0.25 to 0.6 V in size (Sivasubramani et al., VLSI Symposium 2007).", "limits": "There is no silicon channel, gate metal or fixed charge, and the layer was put at the interface by hand. The potentials have no explicit long-range electrostatics. PET-MAD's energies favour large dipoles more than r²SCAN's do, so it probably exaggerates differences between layers. The slab's free faces can set its gap. The melt's height is fixed by an assumed volume for each oxide, which the added thickness mostly repeats.", "note": "This is one small glass. Its step scatters from glass to glass by 0.6 to 1.2 V, depending on the layer, so only the mean of many is a prediction. A state's shares are as the DFT code divides it among the atoms, and another division would give other shares.", "zero_of_the_shifts": "The blank only adds HfO₂ to HfO₂, which should shift nothing, yet its vacuum step lies 0.26 ± 0.05 V from that of the stack with no layer, for an unknown cause. So the zero of these shifts is unsure by about that much, and those from the blank were mostly more negative than the measured ones.", "threshold_shift_of_all_cells_V": {"mean": -1.01, "standard_error": 0.082, "cells": 128, "mean_from_the_stack_with_no_layer": -0.745}, "r2SCAN": {"vacuum_step_hafnia_less_silica_eV": -1.385, "slab_gap_eV": 3.086, "highest_filled_state_shares": {"Si": 0.04, "O": 0.94, "Hf": 0.0, "Pb": 0.01, "Sr": 0.0}, "lowest_empty_state_shares": {"Si": 0.0, "O": 0.41, "Hf": 0.57, "Pb": 0.02, "Sr": 0.0}, "threshold_shift_V": 0.144, "largest_force_left_eV_per_angstrom": 0.057, "dopants": {"Pb": {"effective_coordination_number": 3.41, "oxygen_bond_angstrom": 2.346, "share_of_its_oxygens_on_Si": 0.67, "share_of_its_oxygens_on_Hf": 0.48}, "Sr": {"effective_coordination_number": 4.35, "oxygen_bond_angstrom": 2.443, "share_of_its_oxygens_on_Si": 1.0, "share_of_its_oxygens_on_Hf": 0.0}}, "Si_O_Si_bridges": 40, "oxygens_on_one_Si": 16, "O_O_bonds": 0}, "structure_from_the_learned_potentials": {"cell_angstrom": [10.5, 10.5, 30.0], "elements": "Si Si O O O O Si Si O Si Si Si O O Si O O O O O Si Si Si O Si Si O O Si Si O Si O O O O O Si Si O O O O O O O O O O O Si O Si O O O Si O O O Si O O O O O O O O Si Si O O O O O Hf Hf Hf O O O Hf O O O O O Hf O Hf O Hf O O O O Hf O O Hf O Hf Hf Hf O O Hf Hf O Hf O O O O O Hf O O O O O Hf Hf Hf O Hf O Hf O O O O O O Hf O O O O O Hf O Hf Pb O O O Sr O Pb Sr O Pb O Pb Pb Pb O O", "tags": "1110111010001000001010101001111100010000111001100100101001011110011001011121111112121222212121211222122211121122221211122121211222111122222211211111111111111111", "positions_angstrom": [[0.163, 10.371, 11.219], [8.354, 0.78, 9.459], [1.931, 5.713, 9.799], [2.651, 1.291, 7.468], [1.751, 0.092, 10.746], [9.664, 6.389, 17.325], [4.34, 10.022, 14.868], [8.625, 1.405, 6.358], [6.39, 6.184, 11.209], [2.862, 2.906, 7.398], [1.826, 6.92, 8.751], [10.411, 3.842, 6.309], [4.097, 9.83, 16.448], [6.499, 3.457, 7.632], [7.624, 4.631, 7.676], [4.256, 3.054, 6.477], [7.015, 5.874, 6.852], [8.949, 10.359, 5.936], [5.933, 10.192, 14.542], [7.37, 8.236, 5.81], [7.129, 9.206, 14.024], [3.783, 0.12, 7.505], [2.624, 4.269, 10.253], [3.461, 9.398, 6.474], [7.279, 7.405, 11.804], [7.291, 8.768, 9.016], [8.755, 1.414, 8.001], [4.31, 6.569, 13.008], [9.099, 1.141, 13.494], [7.05, 4.759, 10.706], [8.401, 10.178, 13.699], [3.248, 7.788, 12.832], [2.096, 7.242, 5.605], [6.136, 8.044, 8.126], [7.091, 1.838, 5.872], [5.594, 4.179, 13.251], [9.135, 4.276, 7.221], [0.604, 6.722, 6.092], [6.324, 7.329, 6.663], [3.176, 3.6, 8.857], [1.518, 3.37, 10.959], [10.025, 1.448, 14.828], [5.983, 3.624, 10.484], [7.843, 4.937, 9.239], [9.776, 2.42, 5.726], [7.754, 8.128, 10.409], [1.597, 8.363, 9.444], [1.421, 3.504, 6.892], [3.222, 7.095, 7.928], [7.985, 2.275, 13.435], [3.409, 7.758, 6.45], [8.639, 8.682, 8.057], [4.253, 4.939, 12.838], [4.869, 7.239, 5.941], [6.491, 8.523, 12.689], [10.0, 7.893, 5.827], [8.78, 8.806, 6.409], [10.493, 9.009, 11.974], [7.026, 10.352, 9.264], [3.764, 4.634, 11.312], [0.137, 2.715, 15.702], [1.79, 7.127, 13.191], [8.044, 1.86, 10.551], [5.224, 0.85, 7.281], [3.758, 9.966, 8.966], [10.217, 1.09, 12.262], [3.663, 8.899, 13.928], [0.204, 5.249, 5.472], [0.657, 6.54, 7.71], [2.69, 9.399, 10.129], [5.748, 2.313, 6.76], [9.752, 0.043, 9.885], [4.562, 2.068, 17.452], [6.856, 2.378, 20.958], [7.88, 2.542, 24.523], [7.554, 9.537, 20.937], [5.478, 1.976, 19.137], [2.69, 4.36, 20.32], [0.283, 6.283, 19.012], [1.227, 4.343, 18.864], [7.519, 8.206, 15.23], [2.63, 6.047, 24.517], [8.172, 7.649, 20.56], [10.322, 2.545, 24.466], [7.293, 0.999, 18.81], [7.882, 6.041, 24.518], [2.624, 9.546, 24.52], [10.276, 7.798, 22.509], [9.027, 7.794, 24.096], [1.322, 10.283, 16.902], [6.44, 9.542, 22.996], [8.312, 4.464, 11.662], [9.028, 0.791, 24.098], [1.56, 7.748, 18.466], [7.553, 4.289, 22.706], [1.621, 6.068, 20.821], [2.105, 1.392, 18.724], [3.774, 0.793, 24.096], [5.026, 0.792, 22.511], [7.555, 0.79, 22.71], [0.374, 2.423, 18.994], [5.026, 7.791, 22.509], [3.774, 7.795, 24.093], [3.776, 4.294, 24.097], [8.316, 0.86, 20.502], [4.018, 2.804, 20.338], [6.717, 6.008, 20.851], [1.19, 6.047, 22.99], [2.906, 0.946, 20.54], [10.39, 4.111, 14.907], [6.44, 6.041, 22.995], [7.554, 7.793, 22.708], [5.026, 4.292, 22.513], [10.277, 0.793, 22.51], [10.03, 0.517, 19.403], [10.323, 6.046, 24.463], [5.908, 5.813, 18.767], [6.572, 6.032, 16.939], [1.486, 2.589, 20.884], [2.304, 7.797, 22.701], [2.305, 0.796, 22.704], [7.095, 7.594, 18.862], [6.439, 2.539, 22.996], [2.955, 1.005, 16.729], [1.188, 9.546, 22.99], [9.289, 2.793, 20.2], [0.344, 9.45, 18.336], [10.318, 9.546, 24.465], [1.191, 2.545, 22.992], [2.629, 2.546, 24.522], [4.545, 0.293, 19.718], [9.176, 5.702, 20.163], [4.002, 5.468, 19.237], [1.739, 2.499, 15.863], [5.065, 9.542, 24.463], [9.027, 4.29, 24.093], [5.071, 2.542, 24.469], [5.073, 6.046, 24.469], [7.875, 9.542, 24.528], [2.305, 4.295, 22.706], [6.681, 4.014, 19.0], [7.929, 4.192, 20.575], [10.277, 4.291, 22.507], [8.04, 7.458, 17.005], [1.724, 5.644, 15.103], [2.995, 4.385, 13.785], [3.356, 8.534, 11.345], [1.811, 9.719, 20.75], [9.802, 3.439, 10.205], [3.574, 0.955, 14.663], [10.476, 6.911, 11.693], [7.886, 4.687, 13.977], [8.483, 6.938, 12.765], [8.071, 0.688, 16.689], [9.082, 9.274, 17.339], [2.182, 2.282, 13.26], [3.158, 7.962, 20.158], [6.137, 2.052, 11.948], [9.847, 8.072, 19.666], [9.926, 2.543, 17.182]]}, "structure_after_r2SCAN": {"cell_angstrom": [10.5, 10.5, 30.0], "elements": "Si Si O O O O Si Si O Si Si Si O O Si O O O O O Si Si Si O Si Si O O Si Si O Si O O O O O Si Si O O O O O O O O O O O Si O Si O O O Si O O O Si O O O O O O O O Si Si O O O O O Hf Hf Hf O O O Hf O O O O O Hf O Hf O Hf O O O O Hf O O Hf O Hf Hf Hf O O Hf Hf O Hf O O O O O Hf O O O O O Hf Hf Hf O Hf O Hf O O O O O O Hf O O O O O Hf O Hf Pb O O O Sr O Pb Sr O Pb O Pb Pb Pb O O", "tags": "1110111010001000001010101001111100010000111001100100101001011110011001011121111112121222212121211222122211121122221211122121211222111122222211211111111111111111", "positions_angstrom": [[0.151, 10.456, 11.219], [8.333, 0.802, 9.459], [1.892, 5.713, 9.793], [2.651, 1.291, 7.468], [1.725, 0.148, 10.699], [9.404, 6.69, 17.258], [4.257, 10.165, 14.877], [8.625, 1.405, 6.358], [6.365, 6.258, 11.205], [2.862, 2.906, 7.398], [1.826, 6.92, 8.751], [10.411, 3.842, 6.309], [4.017, 10.053, 16.467], [6.499, 3.457, 7.632], [7.624, 4.631, 7.676], [4.256, 3.054, 6.477], [7.015, 5.874, 6.852], [8.949, 10.359, 5.936], [5.849, 10.328, 14.51], [7.37, 8.236, 5.81], [7.044, 9.384, 13.912], [3.783, 0.12, 7.505], [2.621, 4.294, 10.237], [3.461, 9.398, 6.474], [7.251, 7.489, 11.789], [7.291, 8.768, 9.016], [8.755, 1.414, 8.001], [4.276, 6.66, 13.01], [9.041, 1.301, 13.405], [7.043, 4.835, 10.706], [8.297, 10.362, 13.562], [3.218, 7.886, 12.857], [2.096, 7.242, 5.605], [6.136, 8.044, 8.126], [7.091, 1.838, 5.872], [5.557, 4.284, 13.252], [9.135, 4.276, 7.221], [0.604, 6.722, 6.092], [6.324, 7.329, 6.663], [3.176, 3.6, 8.857], [1.525, 3.374, 10.93], [9.933, 1.603, 14.759], [5.972, 3.7, 10.501], [7.843, 4.937, 9.239], [9.776, 2.42, 5.726], [7.796, 8.137, 10.394], [1.599, 8.362, 9.457], [1.421, 3.504, 6.892], [3.222, 7.095, 7.928], [7.937, 2.446, 13.367], [3.409, 7.758, 6.45], [8.639, 8.682, 8.057], [4.216, 5.031, 12.826], [4.869, 7.239, 5.941], [6.438, 8.663, 12.584], [10.0, 7.893, 5.827], [8.78, 8.806, 6.409], [10.504, 9.134, 12.047], [7.026, 10.352, 9.264], [3.745, 4.711, 11.293], [0.035, 2.917, 15.558], [1.763, 7.218, 13.198], [8.003, 1.904, 10.529], [5.224, 0.85, 7.281], [3.758, 9.966, 8.966], [10.193, 1.227, 12.205], [3.622, 8.986, 13.974], [0.204, 5.249, 5.472], [0.657, 6.54, 7.71], [2.67, 9.436, 10.122], [5.748, 2.313, 6.76], [9.72, 0.06, 9.899], [4.341, 2.464, 17.314], [6.568, 2.838, 20.843], [7.558, 3.008, 24.401], [7.267, 10.007, 20.823], [5.205, 2.425, 19.016], [2.407, 4.808, 20.228], [-0.003, 6.69, 18.944], [0.962, 4.777, 18.764], [7.474, 8.374, 15.08], [2.308, 6.512, 24.395], [7.868, 8.11, 20.446], [10.0, 3.01, 24.344], [7.019, 1.444, 18.688], [7.56, 6.506, 24.396], [2.301, 10.011, 24.399], [9.953, 8.263, 22.387], [8.704, 8.259, 23.974], [1.189, 10.566, 16.857], [6.117, 10.007, 22.874], [8.312, 4.576, 11.657], [8.705, 1.256, 23.976], [1.275, 8.144, 18.402], [7.231, 4.754, 22.584], [1.338, 6.515, 20.727], [1.83, 1.823, 18.602], [3.452, 1.259, 23.974], [4.704, 1.258, 22.389], [7.233, 1.255, 22.588], [0.105, 2.862, 18.874], [4.704, 8.257, 22.387], [3.452, 8.26, 23.971], [3.454, 4.76, 23.976], [8.036, 1.325, 20.376], [3.731, 3.252, 20.202], [6.405, 6.474, 20.732], [0.868, 6.512, 22.868], [2.614, 1.404, 20.416], [10.308, 4.292, 14.732], [6.118, 6.506, 22.873], [7.232, 8.259, 22.586], [4.704, 4.758, 22.391], [9.955, 1.259, 22.388], [9.745, 0.968, 19.298], [10.0, 6.511, 24.341], [5.606, 6.299, 18.659], [6.32, 6.455, 16.855], [1.191, 3.037, 20.77], [1.982, 8.263, 22.58], [1.983, 1.262, 22.583], [6.823, 8.052, 18.746], [6.117, 3.005, 22.874], [2.822, 1.243, 16.668], [0.865, 10.012, 22.869], [8.982, 3.271, 20.022], [0.099, 9.875, 18.284], [9.996, 10.012, 24.344], [0.868, 3.011, 22.871], [2.306, 3.011, 24.4], [4.247, 0.743, 19.583], [8.881, 6.165, 20.118], [3.706, 5.935, 19.164], [1.63, 2.711, 15.737], [4.742, 10.007, 24.342], [8.705, 4.756, 23.972], [4.748, 3.007, 24.348], [4.75, 6.511, 24.347], [7.553, 10.008, 24.407], [1.982, 4.761, 22.584], [6.364, 4.488, 18.895], [7.618, 4.65, 20.458], [9.954, 4.757, 22.386], [7.84, 7.819, 16.926], [1.69, 5.74, 15.058], [2.946, 4.479, 13.744], [3.335, 8.629, 11.374], [1.494, 10.176, 20.604], [9.779, 3.48, 10.233], [3.484, 1.083, 14.63], [10.446, 7.045, 11.698], [7.831, 4.868, 13.962], [8.436, 7.051, 12.776], [7.815, 1.074, 16.563], [8.849, 9.683, 17.226], [2.146, 2.387, 13.166], [2.881, 8.407, 20.029], [6.092, 2.144, 11.957], [9.549, 8.504, 19.544], [9.769, 2.857, 17.016]]}, "run_times": ["melt and quench of 2 cells with the learned potential PET-MAD, 64 runs (160 atoms): 2,044 to 4,398 s each on 4 vCPUs (AMD EPYC, Intel Xeon).", "r²SCAN relaxation, 128 runs (160 atoms): 132 to 1,260 s each on 16 vCPUs (AMD EPYC, Intel Xeon).", "HSE06 single point, 4 runs (160 atoms): 402 to 963 s each on 16 vCPUs (AMD EPYC, Intel Xeon)."]}